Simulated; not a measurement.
{"series": "on bare TiN(100): HY dissociates at a bond to H", "what_changes": "the molecule HY", "about": "These values are gathered from the members' own records, and the series may have further members that aren't given here. A pair of members is compared in the methods that have both. The methods disagree on it if two put it in opposite orders, each by more than any stated margin, and it's otherwise too close to tell if one is within that margin. Signs are counted likewise. A percentage is null where the mean size is within the margin. Agreement between methods doesn't show that they're right.", "quantities": [{"quantity": "the barrier from the lowest earlier minimum on the surface to the saddle, in eV", "methods_and_checks": ["Plane-wave PAW DFT on slabs in the DFT code, with no zero-point terms. A learned potential proposed the structures, r²SCAN+rVV10 converged them, and any other method is a single point on those. This sort of step missed our check against measurements. Against 10 barriers from the gas to the dissociation of H₂, CH₄ and NH₃ on elemental metals, derived from experiments, r²SCAN+rVV10 was off by 0.34 eV on average (55% of their mean size), and too low in 9. Of 24 differences over 0.3 eV between those cases, r²SCAN+rVV10 had the right sign in 24, and was off by 0.26 eV (35%) on average. Most of the references are for a rigid face, where ours relaxes. That of H₂ on Ru is on the way in from the gas, where ours is a later saddle. No precursor was checked. RPBE has no dispersion term, so can put a state that dispersion binds, as it does a large adsorbed molecule, far too high. The methods' agreement is therefore also counted without it."], "members": [{"member": "H₂", "note": "The program warned of one of its states in RPBE.", "r²SCAN+rVV10": 0.86, "rev-vdW-DF2": 0.89, "RPBE": 0.94}, {"member": "H₂O", "note": "Its own record lists a doubt. The program warned of one of its states in RPBE.", "r²SCAN+rVV10": 0.4}, {"member": "H₂S", "note": "Its own record lists a doubt. The program warned of one of its states in rev-vdW-DF2 and RPBE.", "r²SCAN+rVV10": 0.16, "rev-vdW-DF2": 0.2, "RPBE": 0.22}, {"member": "MeOH", "note": "Its own record lists a doubt. The program warned of one of its states in rev-vdW-DF2 and RPBE.", "r²SCAN+rVV10": 0.37, "RPBE": 0.46}, {"member": "NH₃", "note": "Its own record lists a doubt. The program warned of one of its states in rev-vdW-DF2 and RPBE.", "r²SCAN+rVV10": 1.04, "rev-vdW-DF2": 1.07, "RPBE": 1.11}, {"member": "N₂H₄", "note": "Its own record lists a doubt. The program warned of one of its states in rev-vdW-DF2 and RPBE.", "r²SCAN+rVV10": 0.7, "rev-vdW-DF2": 0.73, "RPBE": 0.77}]}, {"quantity": "the largest rise on the whole way from the reactants to the products, any desorption included, in eV", "methods_and_checks": ["Plane-wave PAW DFT on slabs in the DFT code, with no zero-point terms. A learned potential proposed the structures, r²SCAN+rVV10 converged them, and any other method is a single point on those. This sort of step missed our check against measurements. Against 10 barriers from the gas to the dissociation of H₂, CH₄ and NH₃ on elemental metals, derived from experiments, r²SCAN+rVV10 was off by 0.34 eV on average (55% of their mean size), and too low in 9. Of 24 differences over 0.3 eV between those cases, r²SCAN+rVV10 had the right sign in 24, and was off by 0.26 eV (35%) on average. Most of the references are for a rigid face, where ours relaxes. That of H₂ on Ru is on the way in from the gas, where ours is a later saddle. No precursor was checked. RPBE has no dispersion term, so can put a state that dispersion binds, as it does a large adsorbed molecule, far too high. The methods' agreement is therefore also counted without it."], "members": [{"member": "H₂", "note": "The program warned of one of its states in RPBE.", "r²SCAN+rVV10": 0.86, "rev-vdW-DF2": 0.89, "RPBE": 1.02}, {"member": "H₂O", "note": "Its own record lists a doubt. The program warned of one of its states in RPBE.", "r²SCAN+rVV10": 0.4}, {"member": "H₂S", "note": "Its own record lists a doubt. The program warned of one of its states in rev-vdW-DF2 and RPBE.", "r²SCAN+rVV10": 0.16, "rev-vdW-DF2": 0.2, "RPBE": 0.22}, {"member": "MeOH", "note": "Its own record lists a doubt. The program warned of one of its states in rev-vdW-DF2 and RPBE.", "r²SCAN+rVV10": 0.37, "RPBE": 0.46}, {"member": "NH₃", "note": "Its own record lists a doubt. The program warned of one of its states in rev-vdW-DF2 and RPBE.", "r²SCAN+rVV10": 1.04, "rev-vdW-DF2": 1.07, "RPBE": 1.11}, {"member": "N₂H₄", "note": "Its own record lists a doubt. The program warned of one of its states in rev-vdW-DF2 and RPBE.", "r²SCAN+rVV10": 0.7, "rev-vdW-DF2": 0.73, "RPBE": 0.77}]}, {"quantity": "the saddle's energy from the gas, in eV", "methods_and_checks": ["Plane-wave PAW DFT on slabs in the DFT code, with no zero-point terms. A learned potential proposed the structures, r²SCAN+rVV10 converged them, and any other method is a single point on those. This sort of step missed our check against measurements. Against 10 barriers from the gas to the dissociation of H₂, CH₄ and NH₃ on elemental metals, derived from experiments, r²SCAN+rVV10 was off by 0.34 eV on average (55% of their mean size), and too low in 9. Of 24 differences over 0.3 eV between those cases, r²SCAN+rVV10 had the right sign in 24, and was off by 0.26 eV (35%) on average. Most of the references are for a rigid face, where ours relaxes. That of H₂ on Ru is on the way in from the gas, where ours is a later saddle. No precursor was checked. RPBE has no dispersion term, so can put a state that dispersion binds, as it does a large adsorbed molecule, far too high. The methods' agreement is therefore also counted without it."], "members": [{"member": "H₂", "rev-vdW-DF2": 0.78, "RPBE": 1.02}, {"member": "H₂O", "note": "Its own record lists a doubt. The program warned of one of its states in RPBE.", "rev-vdW-DF2": -0.19, "RPBE": 0.29}, {"member": "H₂S", "note": "Its own record lists a doubt. The program warned of one of its states in rev-vdW-DF2 and RPBE.", "rev-vdW-DF2": -0.32, "RPBE": 0.19}, {"member": "MeOH", "note": "Its own record lists a doubt. The program warned of one of its states in rev-vdW-DF2 and RPBE.", "rev-vdW-DF2": -0.34, "RPBE": 0.33}, {"member": "NH₃", "note": "Its own record lists a doubt. The program warned of one of its states in rev-vdW-DF2 and RPBE.", "rev-vdW-DF2": 0.21, "RPBE": 0.74}, {"member": "N₂H₄", "note": "Its own record lists a doubt. The program warned of one of its states in rev-vdW-DF2 and RPBE.", "r²SCAN+rVV10": -0.5, "rev-vdW-DF2": -0.37, "RPBE": 0.5}]}, {"quantity": "the adsorption energy, in eV", "methods_and_checks": ["Plane-wave PAW DFT on slabs in the DFT code, with no zero-point terms. A learned potential proposed the structures, r²SCAN+rVV10 converged them, and any other method is a single point on those. This sort of step missed our check against measurements. Against 10 barriers from the gas to the dissociation of H₂, CH₄ and NH₃ on elemental metals, derived from experiments, r²SCAN+rVV10 was off by 0.34 eV on average (55% of their mean size), and too low in 9. Of 24 differences over 0.3 eV between those cases, r²SCAN+rVV10 had the right sign in 24, and was off by 0.26 eV (35%) on average. Most of the references are for a rigid face, where ours relaxes. That of H₂ on Ru is on the way in from the gas, where ours is a later saddle. No precursor was checked. RPBE has no dispersion term, so can put a state that dispersion binds, as it does a large adsorbed molecule, far too high. The methods' agreement is therefore also counted without it."], "members": [{"member": "H₂", "note": "The program warned of one of its states in RPBE.", "r²SCAN+rVV10": -0.17, "rev-vdW-DF2": -0.12, "RPBE": 0.08}, {"member": "H₂O", "note": "Its own record lists a doubt. The program warned of one of its states in RPBE.", "r²SCAN+rVV10": -0.72, "rev-vdW-DF2": -0.61, "RPBE": -0.18}, {"member": "H₂S", "note": "Its own record lists a doubt. The program warned of one of its states in rev-vdW-DF2 and RPBE.", "r²SCAN+rVV10": -0.57, "rev-vdW-DF2": -0.52, "RPBE": -0.03}, {"member": "MeOH", "note": "Its own record lists a doubt. The program warned of one of its states in rev-vdW-DF2 and RPBE.", "r²SCAN+rVV10": -0.84, "rev-vdW-DF2": -0.73, "RPBE": -0.13}, {"member": "NH₃", "note": "Its own record lists a doubt. The program warned of one of its states in rev-vdW-DF2 and RPBE.", "r²SCAN+rVV10": -0.93, "rev-vdW-DF2": -0.86, "RPBE": -0.37}, {"member": "N₂H₄", "note": "Its own record lists a doubt. The program warned of one of its states in rev-vdW-DF2 and RPBE.", "r²SCAN+rVV10": -1.2, "rev-vdW-DF2": -1.09, "RPBE": -0.27}], "agreement": {"margin": 0.03, "all methods but RPBE": {"on_each_member's_sign": {"agree": 6, "disagree": 0}, "on_each_pair's_order": {"agree": 15, "disagree": 0}}, "all methods": {"on_each_member's_sign": {"agree": 4, "disagree": 1, "too_close_to_tell": 1}, "on_each_pair's_order": {"agree": 13, "disagree": 2}}, "rev-vdW-DF2 against r²SCAN+rVV10": {"on_each_member's_sign": {"agree": 6, "disagree": 0}, "on_each_pair's_order": {"agree": 15, "disagree": 0}, "mean_difference": 0.0833, "mean_absolute_difference_as_percent_of_the_mean_size": 11.3, "mean_absolute_difference_in_changes_between_members_as_percent_of_their_mean_size": 8.2}, "RPBE against r²SCAN+rVV10": {"on_each_member's_sign": {"agree": 4, "disagree": 1, "too_close_to_tell": 1}, "on_each_pair's_order": {"agree": 13, "disagree": 2}, "mean_difference": 0.588, "mean_absolute_difference_as_percent_of_the_mean_size": 79.7, "mean_absolute_difference_in_changes_between_members_as_percent_of_their_mean_size": 61.9}}}, {"quantity": "the reaction energy, in eV", "methods_and_checks": ["Plane-wave PAW DFT on slabs in the DFT code, with no zero-point terms. A learned potential proposed the structures, r²SCAN+rVV10 converged them, and any other method is a single point on those. This sort of step missed our check against measurements. Against 10 barriers from the gas to the dissociation of H₂, CH₄ and NH₃ on elemental metals, derived from experiments, r²SCAN+rVV10 was off by 0.34 eV on average (55% of their mean size), and too low in 9. Of 24 differences over 0.3 eV between those cases, r²SCAN+rVV10 had the right sign in 24, and was off by 0.26 eV (35%) on average. Most of the references are for a rigid face, where ours relaxes. That of H₂ on Ru is on the way in from the gas, where ours is a later saddle. No precursor was checked. RPBE has no dispersion term, so can put a state that dispersion binds, as it does a large adsorbed molecule, far too high. The methods' agreement is therefore also counted without it."], "members": [{"member": "H₂", "rev-vdW-DF2": 0.64, "RPBE": 0.8}, {"member": "H₂O", "note": "Its own record lists a doubt.", "r²SCAN+rVV10": -1.14, "rev-vdW-DF2": -0.79, "RPBE": -0.43}, {"member": "H₂S", "note": "Its own record lists a doubt. The program warned of one of its states in RPBE.", "r²SCAN+rVV10": -1.14, "rev-vdW-DF2": -0.83, "RPBE": -0.28}, {"member": "MeOH", "note": "Its own record lists a doubt. The program warned of one of its states in rev-vdW-DF2 and RPBE.", "r²SCAN+rVV10": -1.29, "rev-vdW-DF2": -0.94, "RPBE": -0.41}, {"member": "NH₃", "note": "Its own record lists a doubt. The program warned of one of its states in rev-vdW-DF2 and RPBE.", "rev-vdW-DF2": -0.1, "RPBE": 0.32}, {"member": "N₂H₄", "note": "Its own record lists a doubt. On a finer k-mesh, r²SCAN+rVV10 gives -1.11 eV. The program warned of one of its states in rev-vdW-DF2 and RPBE.", "r²SCAN+rVV10": -1.13, "rev-vdW-DF2": -0.8, "RPBE": -0.01}]}]}